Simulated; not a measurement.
{"material": "amorphous Ga₅₇Sn₄₃ oxide", "family": "amorphous oxide semiconductors", "design": {"base": "Sn", "second": "Ga", "second_percent": 57, "third": null, "third_percent": 0, "fourth": null, "fourth_percent": 0}, "nominal_atomic_percent": {"Ga": 20.99, "O": 63.17, "Sn": 15.84}, "method": "One cell of this glass, which learned potentials quenched from the melt and DFT then relaxed. One cell's values scatter about the glass's. Springs kept the hot anions from pairing. So fast a quench leaves more disorder than a real glass has, and the composition may really crystallise or unmix. VASP then calculated the cells in r²SCAN+rVV10 at one k-point, without spin. A cell counts as relaxed if no force is over 0.15 eV/Å. A learned potential proposes how the ions follow a strain or a field, and directions in which it slides are pinned. That can leave one cell's modulus a fifth too high. The moduli are Voigt's averages, an upper bound. Neighbours are counted within 1.32 times the cation's usual distance to its three nearest anions, and their means are over the cations. The mean bond length averages each kind of bond's median. The formation energy is from the elements' crystals and molecules, whose runs had their own cutoff and k-meshes, with no correction. The electrons' responses are plain r²SCAN's. The spectrum is of independent electrons on a finer mesh, with the empty bands raised by HSE06's shift. Tauc's line is fitted where α is 30,000 to 200,000 per cm, and no gap is given where it ends well below the cells' lowest transitions. The index is at 633 nm, from ε∞ in a finite field, with that spectrum's dispersion.", "check_against_measurements": {"summary": "Against measurements on dense films and bulk glasses of oxides and oxynitrides, this method's mean error, and its root-mean-square error in a change, were: density 1% low and 5% (45 cases); Young's modulus 18% low and 21% (29 cases); index 1% high and 3% (34 cases); dielectric constant κ 3% low and 37% (76 cases); Tauc gap 13% low and 23% (31 cases, and 1 with no value). Over amorphous materials of all sorts, they were 1% high and 2% for 50 bond lengths, and 1% high and 13% for 53 coordination numbers. No formation energy or thermal conductivity was compared.", "properties": {"density": {"bar": "met", "least_change_taken_as_resolved": "12%"}, "Young's modulus": {"bar": "missed, with an error in a change of 21% (23% among films), against a bar of 11% and 64% for predicting no change", "least_change_taken_as_resolved": "26%"}, "refractive index": {"bar": "missed, with an error in a change of 4.1% among films, against a bar of 3.5% and 19% for predicting no change", "least_change_taken_as_resolved": "7%"}, "dielectric constant κ": {"bar": "missed, with an error in a change of 37% (45% among films), against a bar of 15% and 90% for predicting no change", "least_change_taken_as_resolved": "57%"}, "mean bond length": {"bar": "missed, with an error in a change of 2.7% among films, against a bar of 2% and 22% for predicting no change", "least_change_taken_as_resolved": "4%"}, "mean coordination number": {"bar": "missed, with an error in a change of 13% (15% among films), against a bar of 10% and 69% for predicting no change", "least_change_taken_as_resolved": "17%"}}}, "atoms_in_the_cell": {"Ga": 22, "O": 65, "Sn": 16}, "density_g_per_cm3": 5.958, "youngs_modulus_gpa": 136.524, "mean_coordination": 5.395, "mean_bond_length_angstrom": 1.992, "formation_energy_ev_per_atom": -1.882, "bulk_modulus_gpa": 120.994, "shear_modulus_gpa": 52.031, "failures": [], "structure_from_the_learned_potential": {"cubic_cell_side_angstrom": 10.769, "positions_angstrom": {"Ga": [[7.382, 9.369, 4.345], [5.916, 6.504, 3.474], [3.0, 5.859, 2.83], [4.028, 8.531, 4.672], [1.143, 5.123, 8.493], [6.573, 2.277, 10.455], [0.159, 2.344, 6.752], [3.069, 2.833, 8.348], [7.033, 10.026, 0.293], [3.315, 5.622, 10.294], [3.063, 6.171, 6.466], [9.648, 2.965, 0.934], [5.728, 4.673, 8.15], [10.549, 7.364, 6.256], [6.424, 5.795, 0.42], [1.957, 1.657, 4.619], [8.153, 4.058, 5.511], [9.187, 8.823, 1.685], [9.545, 10.141, 6.292], [0.43, 9.217, 9.369], [0.801, 4.799, 4.928], [10.636, 5.958, 0.245]], "O": [[6.882, 3.318, 8.981], [3.044, 1.058, 8.265], [1.486, 5.423, 10.383], [8.246, 10.479, 1.651], [2.037, 9.478, 8.628], [3.767, 2.083, 4.833], [8.034, 8.15, 3.04], [9.953, 4.654, 1.367], [2.837, 5.897, 8.28], [9.079, 7.019, 7.285], [5.282, 4.604, 3.597], [10.303, 1.627, 2.053], [0.294, 9.086, 6.637], [10.172, 7.125, 1.844], [1.335, 3.348, 7.851], [8.037, 8.485, 0.179], [2.434, 7.475, 1.915], [10.499, 7.654, 10.036], [5.119, 6.238, 6.93], [10.196, 5.311, 9.09], [0.085, 0.016, 10.412], [6.749, 7.864, 8.314], [4.016, 10.284, 5.433], [4.862, 1.529, 10.497], [9.528, 2.648, 9.835], [5.269, 5.825, 9.604], [2.015, 2.079, 0.664], [4.446, 3.594, 7.362], [9.266, 10.668, 4.497], [3.439, 4.842, 1.413], [8.156, 2.932, 3.712], [2.089, 8.773, 4.595], [4.655, 9.615, 8.278], [9.775, 0.941, 7.337], [6.639, 0.257, 3.836], [7.394, 5.986, 4.754], [3.54, 3.772, 9.838], [7.396, 5.456, 2.225], [3.591, 7.547, 10.235], [5.473, 6.991, 1.611], [7.788, 2.369, 1.231], [0.718, 2.956, 5.01], [5.989, 8.116, 4.843], [1.288, 5.841, 3.496], [7.98, 5.838, 10.105], [9.678, 4.905, 4.63], [0.952, 5.946, 6.483], [7.41, 0.617, 9.846], [10.177, 7.544, 4.463], [8.027, 9.066, 6.053], [2.373, 0.718, 3.12], [0.164, 9.561, 2.154], [9.379, 3.488, 6.889], [5.835, 3.925, 0.691], [4.472, 9.431, 2.957], [4.093, 6.771, 3.993], [3.37, 8.002, 6.626], [5.293, 9.677, 0.187], [6.545, 3.188, 5.68], [7.376, 5.169, 7.313], [2.947, 4.747, 5.316], [5.019, 2.084, 2.404], [1.335, 0.777, 6.1], [9.382, 9.527, 8.645], [2.736, 10.073, 0.557]], "Sn": [[6.61, 3.517, 2.544], [4.564, 0.541, 3.702], [8.593, 7.626, 9.199], [2.319, 9.847, 6.632], [8.563, 1.073, 3.093], [8.639, 4.24, 8.648], [7.115, 7.148, 6.438], [3.793, 10.682, 9.68], [9.322, 0.705, 9.277], [1.196, 0.446, 1.429], [0.947, 7.978, 3.203], [4.705, 3.738, 5.363], [3.797, 2.902, 0.871], [4.65, 7.658, 8.475], [4.036, 8.492, 1.225], [8.985, 6.23, 3.296]]}}, "structure_relaxed_by_dft": {"cubic_cell_side_angstrom": 10.763, "positions_angstrom": {"Ga": [[7.378, 9.369, 4.339], [5.908, 6.512, 3.479], [3.003, 5.849, 2.84], [4.028, 8.536, 4.684], [1.152, 5.138, 8.476], [6.569, 2.275, 10.453], [0.159, 2.334, 6.743], [3.063, 2.824, 8.338], [7.027, 10.021, 0.303], [3.324, 5.619, 10.292], [3.071, 6.176, 6.436], [9.653, 2.963, 0.938], [5.721, 4.663, 8.147], [10.537, 7.362, 6.253], [6.427, 5.793, 0.431], [1.946, 1.654, 4.604], [8.151, 4.048, 5.507], [9.188, 8.815, 1.674], [9.537, 10.133, 6.298], [0.431, 9.207, 9.349], [0.802, 4.794, 4.93], [10.635, 5.958, 0.248]], "O": [[6.88, 3.317, 8.978], [3.021, 1.043, 8.266], [1.492, 5.432, 10.367], [8.247, 10.478, 1.651], [2.056, 9.452, 8.625], [3.757, 2.098, 4.807], [8.021, 8.142, 3.031], [9.945, 4.657, 1.375], [2.866, 5.904, 8.265], [9.068, 7.005, 7.285], [5.265, 4.603, 3.586], [10.307, 1.617, 2.056], [0.301, 9.082, 6.658], [10.168, 7.121, 1.843], [1.335, 3.356, 7.834], [8.026, 8.472, 0.177], [2.44, 7.476, 1.926], [10.487, 7.651, 10.035], [5.124, 6.227, 6.903], [10.191, 5.309, 9.083], [0.094, 0.022, 10.4], [6.739, 7.847, 8.311], [4.008, 10.301, 5.438], [4.854, 1.517, 10.489], [9.517, 2.646, 9.83], [5.274, 5.819, 9.601], [2.007, 2.095, 0.681], [4.443, 3.581, 7.347], [9.268, 10.67, 4.5], [3.43, 4.831, 1.413], [8.167, 2.939, 3.717], [2.081, 8.771, 4.604], [4.68, 9.606, 8.277], [9.757, 0.942, 7.344], [6.636, 0.267, 3.831], [7.384, 5.991, 4.741], [3.554, 3.765, 9.827], [7.396, 5.444, 2.22], [3.598, 7.545, 10.24], [5.461, 6.989, 1.623], [7.789, 2.364, 1.242], [0.695, 2.949, 4.986], [5.978, 8.122, 4.847], [1.28, 5.85, 3.499], [7.978, 5.831, 10.096], [9.671, 4.921, 4.641], [0.963, 5.951, 6.491], [7.404, 0.617, 9.844], [10.159, 7.556, 4.46], [8.023, 9.052, 6.053], [2.376, 0.7, 3.111], [0.17, 9.558, 2.152], [9.375, 3.479, 6.885], [5.835, 3.919, 0.694], [4.469, 9.428, 2.961], [4.078, 6.761, 4.029], [3.382, 8.01, 6.615], [5.286, 9.668, 0.193], [6.532, 3.182, 5.641], [7.375, 5.151, 7.289], [2.926, 4.731, 5.298], [5.021, 2.078, 2.398], [1.325, 0.78, 6.098], [9.366, 9.519, 8.64], [2.73, 10.072, 0.556]], "Sn": [[6.607, 3.517, 2.553], [4.561, 0.546, 3.704], [8.583, 7.617, 9.193], [2.318, 9.849, 6.633], [8.56, 1.079, 3.091], [8.635, 4.24, 8.636], [7.109, 7.143, 6.433], [3.797, 10.664, 9.67], [9.314, 0.702, 9.281], [1.199, 0.445, 1.423], [0.947, 7.978, 3.205], [4.697, 3.742, 5.355], [3.798, 2.898, 0.866], [4.64, 7.644, 8.467], [4.028, 8.495, 1.23], [8.979, 6.228, 3.29]]}}, "run_times": ["melt and quench on the learned potential PET-MAD-S 1.6 (with VASP's single points, to correct its pressure), 6 runs (98 to 103 atoms): 1,730 to 4,087 s each on 16 vCPUs (AMD EPYC, Intel Xeon).", "r²SCAN+rVV10 relaxation in VASP, 6 runs (98 to 103 atoms): 794 to 1,817 s each on 16 vCPUs (AMD EPYC).", "r²SCAN response to a field in VASP, 4 runs (98 to 103 atoms): 2,556 to 2,871 s each on 16 vCPUs (AMD EPYC).", "r²SCAN+rVV10 force constants in VASP, 4 runs (98 to 103 atoms): 1,102 to 2,005 s each on 16 vCPUs (Intel Xeon).", "r²SCAN+rVV10 elastic constants in VASP, 6 runs (98 to 103 atoms): 2,245 to 3,850 s each on 16 vCPUs (AMD EPYC, Intel Xeon).", "HSE06 levels in VASP, 4 runs (98 to 103 atoms): 288 to 397 s each on 16 vCPUs (AMD EPYC, Intel Xeon).", "r²SCAN optical spectrum in VASP, 4 runs (98 to 103 atoms): 1,339 to 3,184 s each on 16 vCPUs (AMD EPYC)."]}